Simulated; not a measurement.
{"formula": "TiSn(PO4)2", "space_group": "P2_1/m", "property": "Mössbauer parameters", "of": {"nucleus": "119Sn"}, "method": {"name": "r²SCAN+rVV10", "program": "dft", "known_error": "In our tests its isomer shifts missed 27 measured ones by 0.12 mm/s on average, and its splittings were typically a quarter off, and too large for tin(II)."}, "notes": ["The parameters are for atoms at rest. Velocities are for the γ ray of 23.87 keV. The splitting has the sign of eQVzz, for the excited level's tabulated quadrupole moment Q of −132 mb (Stone, IAEA, INDC(NDS)-0833, 2021).", "The isomer shift is against CaSnO₃ or SnO₂, from the density at the nucleus by a straight line that is fitted to the measured shifts of 27 sites. How well it ranks similar crystals hasn't been tested.", "Spin–orbit coupling is left out, which can move the gradients at and beside Sn. In our tests it moved some heavy elements' by next to nothing, and Bi's in Bi₂Se₃ by over half.", "The remaining notes are on the crystal's structure and ground state.", "The gap in r²SCAN+rVV10 is typically 20 to 30% too narrow, by our tests."], "caution": "The crystal's structure or ground state is in some doubt; see the notes after the results.", "structure": {"cell": {"a": 4.938, "b": 6.234, "c": 10.35, "beta": 99.55}, "sites": [["Ti", "2e", 0.1577, 0.25, 0.2037], ["Sn", "2e", 0.2803, 0.25, 0.6764], ["P", "2e", 0.7972, 0.25, 0.38], ["P", "2e", 0.8794, 0.25, 0.8985], ["O", "2e", 0.1673, 0.25, 0.8654], ["O", "2e", 0.4865, 0.25, 0.331], ["O", "2e", 0.8607, 0.25, 0.5253], ["O", "2e", 0.901, 0.25, 0.05], ["O", "4f", 0.0642, 0.5674, 0.6899], ["O", "4f", 0.281, 0.5451, 0.1549]], "relaxed_in": "r²SCAN+rVV10", "starting_structure": "a calculated one from the Materials Project"}, "values": {"sites": {"Sn": {"isomer_shift_mm_per_s": 3.54, "quadrupole_splitting_mm_per_s": 1.86, "Vzz_1e21_V_per_m2": -22.3, "asymmetry": 0.21, "Vzz_axis": "at 23° to its shortest bond (to O)"}}}, "ground_state": {"method": "r²SCAN+rVV10", "program": "dft", "energy_above_hull_meV_per_atom": 68, "magnetic_order": "none"}, "notes_on_the_results": {"notes": ["By Löwdin's projections, Sn's valence shell holds 1.75 s and 1.23 p electrons, of which the p orbital along the axis of Vzz holds 0.55 electrons, and the two across it 0.34 each on average. These counts move charge from anions to cations, so they compare only between sites with like neighbours, and to about 0.03 electron. In our tests such counts followed large changes of a gradient, but not always those of about 10%. In a few test crystals an s electron was worth about +3.6 mm/s of shift, and a p electron −0.4.", "The remaining notes are on the crystal's structure and ground state.", "The crystal's relaxation moved far from the starting structure.", "The crystal's strongest bonds, judged by their lengths, formed layers before its relaxation, and now form a three-dimensional network."]}, "run_times": {"this_property": ["r²SCAN+rVV10 single point with electric field gradients (24 atoms, 120 k-points): 18 s on 16 vCPUs (Intel Xeon).", "r²SCAN+rVV10 single point (24 atoms, 120 k-points): 28 s on 16 vCPUs (Intel Xeon).", "Together these used 12 vCPU-minutes."]}}